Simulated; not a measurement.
{"formula": "Mg2InGa8", "space_group": "P4/mmm", "property": "orbital make-up of the electronic states", "method": {"name": "r²SCAN, with Löwdin's projections of the states", "program": "our DFT code", "known_error": "In our tests on 61 crystals, our DFT code and VASP agreed within 0.05 eV on a centre and 1 point on a share nine times in ten, but another choice of orbitals often changes a share by 10 to 60% of itself, and typically moves a centre by 0.1 eV, or by 0.3 for an early metal's d and 0.7 for a metal's p."}, "notes": ["Our DFT code projects the states on free atoms' orbitals, made orthogonal by Löwdin's method, and our own script averages over energy, so counts and shares are approximate.", "A shell's centre is the mean energy of the middle 80% of its filled states, over all its element's atoms, and its marks are the means around their 10% and 90% points. Its count includes its share of the bonds, so a formally empty shell has one too.", "Energies are from the Fermi level, and states are counted down to −17 eV. A shell may have gaps between its marks, so its centre is a mean and needn't be a level. Weight in a distant band can pull a mark far out, and the centre too.", "Densities of states are of both spins, and are converged to about 5%, except beside narrow peaks and in dips. Those at the Fermi level are averaged over about 0.1 eV, so beside a steep edge they take in its tail.", "The rest of the states lies in shells that aren't named, such as most elements' outer s, or in no orbital, as between the atoms. Most metals' empty p shells aren't projected on, so their neighbours' counts and shares take in part of that weight.", "These states are calculated without spin–orbit coupling, which would split In 5p."], "structure": {"cell": {"a": 4.078, "c": 12.697}, "sites": [["Mg", "2g", 0, 0, 0.3369], ["In", "1a", 0, 0, 0], ["Ga", "2e", 0, 0.5, 0.5], ["Ga", "2h", 0.5, 0.5, 0.327], ["Ga", "4i", 0, 0.5, 0.1684]], "relaxed_in": "r²SCAN", "starting_structure": "a calculated one from the Alexandria database"}, "values": {"filled_shells": {"In 5s": {"electrons_per_atom": 1.1, "centre_eV": -4.82, "lower_mark_eV": -9.0, "upper_mark_eV": -0.9}, "In 5p": {"electrons_per_atom": 1.7, "centre_eV": -3.97, "lower_mark_eV": -8.8, "upper_mark_eV": -0.7}, "Ga 4s": {"electrons_per_atom": 1.3, "centre_eV": -5.71, "lower_mark_eV": -9.9, "upper_mark_eV": -1.3}, "Ga 4p": {"electrons_per_atom": 2.1, "centre_eV": -3.87, "lower_mark_eV": -8.6, "upper_mark_eV": -0.7}}, "states_at_the_fermi_level_per_eV_per_atom": 0.33, "mean_states_per_eV_per_atom_in_ranges_from_the_fermi_level": {"−1.5 to 0 eV": 0.35, "−0.3 to 0 eV": 0.34, "0 to 0.3 eV": 0.32, "0 to 1.5 eV": 0.37}, "shares_at_the_fermi_level_percent": {"Ga 4p": 61, "Ga 4s": 22, "In 5p": 7, "In 5s": 3, "the rest": 7}, "states_at_the_fermi_level_per_eV_per_atom_of_its_element": {"In 5s": 0.12, "In 5p": 0.24, "Ga 4s": 0.1, "Ga 4p": 0.27}}, "ground_state": {"method": "r²SCAN", "program": "our DFT code", "energy_above_hull_meV_per_atom": 92, "magnetic_order": "none"}, "notes_on_the_results": {"notes": ["Within 1.5 eV of the Fermi level the density of states, per eV and atom and averaged over about 0.1 eV, is highest (0.40) at +0.55 eV. Within 1.5 eV of the Fermi level it is lowest (0.32) at +0.10 eV."]}, "run_times": {"this_property": ["Our DFT code, r²SCAN single point with density of states (11 atoms, 243 k-points, 1,536-point k-mesh for the density of states): 15 s on 16 vCPUs (AMD EPYC)."]}}